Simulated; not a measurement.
{"formula": "Hf5GaSn3", "space_group": "P6_3/mcm", "property": "Mössbauer parameters", "of": {"nucleus": "119Sn"}, "method": {"name": "r²SCAN", "program": "dft", "known_error": "In our tests its isomer shifts missed 27 measured ones by 0.12 mm/s on average, and its splittings were typically a quarter off, and too large for tin(II)."}, "notes": ["The parameters are for atoms at rest. Velocities are for the γ ray of 23.87 keV. The splitting has the sign of eQVzz, for the excited level's tabulated quadrupole moment Q of −132 mb (Stone, IAEA, INDC(NDS)-0833, 2021).", "The isomer shift is against CaSnO₃ or SnO₂, from the density at the nucleus by a straight line that is fitted to the measured shifts of 27 sites. How well it ranks similar crystals hasn't been tested.", "Spin–orbit coupling is left out, which can move the gradients at and beside Hf and Sn. In our tests it moved some heavy elements' by next to nothing, and Bi's in Bi₂Se₃ by over half.", "Where the asymmetry is near 1, the signs and Vzz's axis say little."], "values": {"sites": {"Sn": {"isomer_shift_mm_per_s": 1.62, "quadrupole_splitting_mm_per_s": 0.7, "Vzz_1e21_V_per_m2": -7.61, "asymmetry": 0.83, "Vzz_axis": "at right angles to c"}}}, "structure": {"cell": {"a": 8.598, "c": 5.807}, "sites": [["Hf", "4d", "1/3", "2/3", 0], ["Hf", "6g", 0.2656, 0, 0.25], ["Ga", "2b", 0, 0, 0], ["Sn", "6g", 0.6101, 0, 0.25]], "relaxed_in": "r²SCAN", "starting_structure": "a calculated one from the Materials Project"}, "ground_state": {"method": "r²SCAN", "program": "dft", "energy_above_hull_meV_per_atom": 0, "magnetic_order": "none"}, "notes_on_the_results": {"notes": ["By Löwdin's projections, Sn's valence shell holds 1.26 s and 3.03 p electrons, of which the p orbital along the axis of Vzz holds 1.09 electrons, and the two across it 0.97 each on average. These counts move charge from anions to cations, so they compare only between sites with like neighbours, and to about 0.03 electron. In our tests an imbalance of under 0.2 electron followed the gradient poorly. In a few test crystals an s electron was worth about +3.6 mm/s of shift, and a p electron −0.4."]}, "run_times": {"this_property": ["r²SCAN single point with electric field gradients, 2 runs (18 atoms): 20 s (324 k-points) and 29 s (704 k-points) on 16 vCPUs (AMD EPYC).", "r²SCAN single point (18 atoms, 324 k-points): 30 s on 16 vCPUs (AMD EPYC).", "Together these used 21 vCPU-minutes."]}}